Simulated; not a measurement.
{"formula": "LaPd7Zn5", "space_group": "Imm2", "property": "electric field gradients and quadrupole couplings", "method": {"name": "r²SCAN", "program": "our DFT code", "known_error": "In our tests on 74 crystals, 83 quadrupole couplings of various elements lay typically 10% from the measured ones, and within 25% four times in five, though small ones can be far off."}, "notes": ["The gradients are for atoms at rest. Vzz is the tensor's principal value of largest size. A coupling is the size of eQVzz/h, for the isotope's tabulated quadrupole moment Q (Stone, IAEA, INDC(NDS)-0833, 2021). A site's number counts its element's sites in the structure's order."], "caution": "Some of these results are doubtful; see the notes after them.", "values": {"sites": {"La": {"Vzz_1e21_V_per_m2": -4.99, "asymmetry": 0.59, "Vzz_axis": "along a", "isotope": "139La", "quadrupole_coupling_size_MHz": 24.9, "highest_NQR_line_MHz": 5.13}, "Pd1": {"Vzz_1e21_V_per_m2": 8.39, "asymmetry": 0.2, "isotope": "105Pd", "quadrupole_coupling_size_MHz": 134, "highest_NQR_line_MHz": 39.8}, "Pd2": {"Vzz_1e21_V_per_m2": 5.16, "asymmetry": 0.37, "isotope": "105Pd", "quadrupole_coupling_size_MHz": 82.4, "highest_NQR_line_MHz": 24.1}, "Pd3": {"Vzz_1e21_V_per_m2": null}, "Pd4": {"Vzz_1e21_V_per_m2": -1.92, "asymmetry": 0.94, "isotope": "105Pd", "quadrupole_coupling_size_MHz": 30.7, "highest_NQR_line_MHz": 8.19}, "Pd5": {"Vzz_1e21_V_per_m2": 5.45, "asymmetry": 0.67, "isotope": "105Pd", "quadrupole_coupling_size_MHz": 87.1, "highest_NQR_line_MHz": 24.3}, "Zn1": {"Vzz_1e21_V_per_m2": 1.39, "asymmetry": 0.56, "isotope": "67Zn", "quadrupole_coupling_size_MHz": 4.11, "highest_NQR_line_MHz": 1.17}, "Zn2": {"Vzz_1e21_V_per_m2": 3.95, "asymmetry": 0.49, "isotope": "67Zn", "quadrupole_coupling_size_MHz": 11.6, "highest_NQR_line_MHz": 3.34}}}, "structure": {"cell": {"a": 5.265, "b": 8.841, "c": 8.784}, "sites": [["La", "2a", 0, 0, 0], ["Pd", "2a", 0, 0, 0.3384], ["Pd", "2a", 0, 0, 0.6518], ["Pd", "2b", 0, 0.5, 0.7201], ["Pd", "4d", 0, 0.2867, 0.4866], ["Pd", "4d", 0, 0.3437, 0.9973], ["Zn", "2b", 0, 0.5, 0.2613], ["Zn", "8e", 0.2466, 0.2513, 0.7423]], "relaxed_in": "r²SCAN", "starting_structure": "a calculated one from the Alexandria database"}, "ground_state": {"method": "r²SCAN", "program": "our DFT code", "energy_above_hull_meV_per_atom": 80, "magnetic_order": "none"}, "notes_on_the_results": {"notes": ["In 10²¹ V/m², Vzz comes out as +0.07 (asymmetry 0.50) at Pd3. That isn't given as a value, since it changes much with the k-points.", "The gradient at Pd1, Pd2, Pd4 and Pd5 is what is left of large parts that cancel. In our repeats of gradients over 0.3 × 10²¹ V/m² that passed our other checks, our DFT code's and VASP's sizes differed by over a quarter at 3 of 36 sites of Pd and 12 of 55 of Pt.", "At Pd1, Pd2, Pd4, Pd5, Zn1 and Zn2, a coarser mesh of k-points may change the gradient by up to a quarter, or by 0.04 × 10²¹ V/m² where it is small.", "Where the asymmetry is near 1, Vzz's sign and axis say little."]}, "run_times": {"this_property": ["Our DFT code, r²SCAN single point with electric field gradients, 2 runs (13 atoms): 32 s (500 k-points) and 44 s (1,152 k-points) on 16 vCPUs (Intel Xeon)."]}}